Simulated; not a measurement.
{"formula": "LaPd2Pt3", "space_group": "P6/mmm", "property": "relaxed structure and formation energy", "method": {"name": "r²SCAN", "program": "our DFT code", "known_error": "On alloys and other crystals with few anions or none in our tests, it missed measured formation enthalpies by 0.05 eV per atom and volumes by 1.5% on average. Its competing phases and elements may have used one too. Put on one zero, their energies agreed within 0.13 meV per atom in nine of ten, but about one magnetic run in fifty ended in another state."}, "notes": ["A learned potential took the relaxation's first steps, and DFT finished it. No distortion of lower symmetry was looked for, except any that an order of spins or orbitals brings, so the crystal may be unstable against one.", "The values with spin–orbit coupling rest on a further run, with no atom moved. All the others leave it out. In our tests on six compounds, our DFT code and VASP differed by 0.01 eV per atom on average in the coupling's effect on the formation energy.", "The hull is built from a list of measured and predicted phases of these elements, in the same method. Most of those were relaxed by a learned potential and then loosely by DFT, which in a few left the potential's cell as it was.", "In our tests the cohesive energies of 22 transition metals missed by 0.4 eV per atom on average, and a compound carries its elements' errors in proportion.", "The states at the Fermi level are averaged over about 0.1 eV.", "The formation energy is relative to double hcp La, fcc Pd (ferromagnetic in r²SCAN, unlike the real metal; the moments lower that metal by about 10 meV per Pd atom) and fcc Pt.", "Our list of phases has no other structure of this formula, so none was compared."], "structure": {"cell": {"a": 5.369, "c": 4.447}, "sites": [["La", "1a", 0, 0, 0], ["Pd", "2c", "1/3", "2/3", 0], ["Pt", "3g", 0.5, 0, 0.5]], "relaxed_in": "r²SCAN", "before_relaxation": {"source": "a calculated one from the Open Quantum Materials Database", "space_group": "P6/mmm", "cell": {"a": 5.403, "c": 4.471}, "sites": [["La", "1a", 0, 0, 0], ["Pd", "2c", "1/3", "2/3", 0], ["Pt", "3g", 0.5, 0, 0.5]]}}, "values": {"formation_energy_eV_per_atom": -0.776, "energy_above_hull_meV_per_atom": 0, "cohesive_energy_eV_per_atom": 5.64, "band_gap_eV": 0.0, "states_at_fermi_level_per_eV_per_atom": 0.74, "unenhanced_sommerfeld_coefficient_mJ_per_K2_per_mol_of_atoms": 1.75, "density_g_per_cm3": 14.02, "volume_Å3_per_atom": 18.5, "magnetic_order": "none", "formation_energy_with_spin_orbit_eV_per_atom": -0.763, "band_gap_with_spin_orbit_eV": 0.0, "states_at_fermi_level_with_spin_orbit_per_eV_per_atom": 0.73, "dimensions_of_bonding": 3, "is_polar": false, "nearest_neighbours_Å": {"Pt–Pt": 2.68, "Pd–Pt": 2.71, "La–Pd": 3.1}, "neighbours": {"La": "6 Pd at 3.10 Å and 12 Pt at 3.49 Å", "Pd": "6 Pt at 2.71 Å, 3 La at 3.10 Å and 3 Pd at 3.10 Å", "Pt": "4 Pt at 2.68 Å, 4 Pd at 2.71 Å and 4 La at 3.49 Å [icosahedron]"}, "lowest_mixture_of_other_formulas": [{"formula": "La2Pd5Pt5", "space_group": "Pmmm", "share_of_atoms": 0.667, "formation_energy_eV_per_atom": -0.746, "structure_is_from": "Alexandria"}, {"formula": "LaPdPt4", "space_group": "P-6m2", "share_of_atoms": 0.333, "formation_energy_eV_per_atom": -0.806, "structure_is_by_analogy": true}], "energy_above_that_mixture_meV_per_atom": -10}, "notes_on_the_results": {"notes": ["The relaxed crystal is itself among the listed phases, one from OQMD.", "No lower state came from starting with parallel or opposed spins."]}, "run_times": {"relaxation_and_ground_state": ["The learned potential PET-MAD, first guess at the structure, which DFT may not use (6 atoms): 11 s on 4 vCPUs (AMD EPYC).", "Our DFT code, r²SCAN single point, 15 runs: from 8 s (6 atoms, 392 k-points, light settings) to 29 s (6 atoms, 392 k-points, spin-polarised, light settings) on 4 vCPUs (AMD EPYC), summing to 3.7 min.", "Our DFT code, r²SCAN single point, 3 runs (12 atoms, spin-polarised, light settings): from 11 s (196 k-points) to 20 s (192 k-points) on 16 vCPUs (AMD EPYC), summing to 47 s.", "Our DFT code, r²SCAN relaxation, 2 runs (6 atoms, 4 steps): 12 s (441 k-points) and 16 s (891 k-points) on 4 vCPUs (AMD EPYC).", "Our DFT code, r²SCAN single point with band energies (6 atoms, 576 k-points, bands at 166 k-points): 15 s on 4 vCPUs (AMD EPYC).", "Our DFT code, r²SCAN single point with density of states (6 atoms, 252 k-points, 2,016-point k-mesh for the density of states): 14 s on 4 vCPUs (AMD EPYC).", "Our DFT code, r²SCAN+SOC single point with density of states (6 atoms, 252 k-points, 2,016-point k-mesh for the density of states): 16 s on 16 vCPUs (AMD EPYC).", "Together these used 36 vCPU-minutes."]}}